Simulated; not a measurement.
{"formula": "Cs6Au5Br", "space_group": "C2/m", "property": "relaxed structure and formation energy", "method": {"name": "r²SCAN", "program": "our DFT code", "known_error": "On alloys and other crystals with few anions or none in our tests, it missed measured formation enthalpies by 0.05 eV per atom and volumes by 1.5% on average. Its competing phases and elements may have used any of our builds. Put on one zero, their energies agreed within 0.13 meV per atom in nine of ten, but about one magnetic run in fifty ended in another state."}, "notes": ["A learned potential took the relaxation's first steps, and DFT finished it. No distortion of lower symmetry was looked for, except any that an order of spins or orbitals brings, so the crystal may be unstable against one.", "The values with spin–orbit coupling rest on a further run, with no atom moved. All the others leave it out. In our tests on six compounds, our DFT code and VASP differed by 0.01 eV per atom on average in the coupling's effect on the formation energy.", "The hull is built from a list of measured and predicted phases of these elements, in the same method. Most of those were relaxed by a learned potential and then loosely by DFT, which in a few left the potential's cell as it was.", "In our tests the cohesive energies of 22 transition metals missed by 0.4 eV per atom on average, and a compound carries its elements' errors in proportion.", "A label such as Cs1 counts that element's sites, in the structure's order.", "The formation energy is relative to bcc Cs, fcc Au and solid Br₂.", "Our list of phases has no other structure of this formula, so none was compared.", "In an intermetallic compound, boride, carbide or silicide of a transition metal, the gap in r²SCAN can be too wide as well as too narrow."], "structure": {"cell": {"a": 8.92, "b": 15.452, "c": 8.922, "beta": 109.47}, "sites": [["Cs", "4i", 0.2505, 0, 0.7493], ["Cs", "8j", 0.2496, 0.3337, 0.7499], ["Au", "2a", 0, 0, 0], ["Au", "4g", 0, 0.3336, 0], ["Au", "4h", 0, 0.1668, 0.5], ["Br", "2d", 0, 0.5, 0.5]], "relaxed_in": "r²SCAN", "before_relaxation": {"source": "a calculated one from the Alexandria database", "space_group": "C2/m", "cell": {"a": 9.077, "b": 15.675, "c": 9.046, "beta": 109.39}, "sites": [["Cs", "4i", 0.2519, 0, 0.7483], ["Cs", "8j", 0.2487, 0.3346, 0.7497], ["Au", "2a", 0, 0, 0], ["Au", "4g", 0, 0.3337, 0], ["Au", "4h", 0, 0.167, 0.5], ["Br", "2d", 0, 0.5, 0.5]]}}, "values": {"formation_energy_eV_per_atom": -0.588, "energy_above_hull_meV_per_atom": 55, "cohesive_energy_eV_per_atom": 2.47, "band_gap_eV": 2.73, "gap_is_direct": true, "least_direct_gap_eV": 2.73, "density_g_per_cm3": 5.33, "volume_Å3_per_atom": 48.31, "magnetic_order": "none", "formation_energy_with_spin_orbit_eV_per_atom": -0.534, "band_gap_with_spin_orbit_eV": 2.67, "least_direct_gap_with_spin_orbit_eV": 2.67, "dimensions_of_bonding": 3, "is_polar": false, "nearest_neighbours_Å": {"Cs–Br": 3.63, "Cs–Au": 3.64}, "neighbours": {"Cs1": "1 Br at 3.63 Å and 5 Au (4 at 3.64 and 1 at 3.65 Å)", "Cs2": "1 Br at 3.64 Å and 5 Au (4 at 3.64 and 1 at 3.65 Å)", "Au1": "6 Cs (4 at 3.64 and 2 at 3.65 Å) [octahedron]", "Au2": "6 Cs (4 at 3.64 and 2 at 3.65 Å) [octahedron]", "Au3": "6 Cs at 3.64 Å [octahedron]", "Br": "6 Cs (2 at 3.63 and 4 at 3.64 Å) [BrCs₆ octahedron]"}, "lowest_mixture_of_other_formulas": [{"formula": "CsAu", "space_group": "Cmcm", "share_of_atoms": 0.833, "formation_energy_eV_per_atom": -0.366, "structure_is_from": "Alexandria"}, {"formula": "CsBr", "space_group": "Pm-3m", "share_of_atoms": 0.167, "formation_energy_eV_per_atom": -2.027, "structure_is_from": "the Materials Project"}], "energy_above_that_mixture_meV_per_atom": 55}, "notes_on_the_results": {"notes": ["The CsAu in the mixture lies 6 meV per atom below a measured form, which is in space group Pm-3m (COD 1517937).", "The relaxed crystal is itself among the listed phases, one from Alexandria.", "No moments survive from a start with parallel spins.", "The band gap is direct, at Γ."]}, "run_times": {"relaxation_and_ground_state": ["The learned potential PET-MAD, first guess at the structure, which DFT may not use (12 atoms): 9 s on 4 vCPUs (AMD EPYC).", "Our DFT code, r²SCAN single point, 2 runs (12 atoms): 13 s (18 k-points) and 23 s (3×3×3 k-mesh, spin-polarised) on 4 vCPUs (Intel Xeon).", "Our DFT code, r²SCAN relaxation, 2 runs (12 atoms): 7 s (80 k-points, 2 steps) and 15 s (3×3×3 k-mesh, 5 steps) on 16 vCPUs.", "Our DFT code, r²SCAN single point with band energies, 2 runs (12 atoms, 3×3×3 k-mesh): 6 s (bands at 34 k-points) and 20 s (bands at 48 k-points) on 16 vCPUs.", "Our DFT code, r²SCAN+SOC single point with band energies (12 atoms, 18 k-points, bands at 7 k-points): 21 s on 16 vCPUs (Intel Xeon).", "Together these used 21 vCPU-minutes."]}}